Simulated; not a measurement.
{"formula": "TeBr2", "space_group": "P1", "property": "relaxed structure and formation energy", "method": {"name": "r²SCAN+rVV10", "program": "dft", "known_error": "On crystals of molecules or chains in our tests, it missed measured formation enthalpies by 0.07 eV per atom and volumes by 3% on average. Its competing phases and elements may have used any of our builds. Put on one zero, their energies agreed within 0.13 meV per atom in nine of ten, but about one magnetic run in fifty ended in another state."}, "notes": ["The values with spin–orbit coupling rest on a further run, with no atom moved. All the others leave it out.", "The hull is built from a list of measured and predicted phases of these elements, in the same method. Most of those were relaxed by a learned potential and then loosely by DFT, which in a few left the potential's cell as it was.", "A label such as Te1 counts that element's sites, in the structure's order.", "The gap of a halide in r²SCAN+rVV10 is typically 25 to 35% too narrow, by our tests.", "With spin–orbit coupling a gap in r²SCAN+rVV10 is usually too narrow, so it needn't be nearer the real one than the gap without."], "caution": "Some of these results are doubtful; see the notes after them.", "structure": {"cell": {"a": 4.118, "b": 6.902, "c": 8.139, "alpha": 65.84, "beta": 94.79, "gamma": 74.4}, "sites": [["Te", "1a", 0, 0, 0], ["Te", "1a", 0.2694, 0.3625, 0.8956], ["Br", "1a", -0.0185, 0.2655, 0.6132], ["Br", "1a", 0.3822, 0.3632, 0.2065], ["Br", "1a", 0.6739, 0.7247, 0.7743], ["Br", "1a", 1.1118, 0.8491, 0.3473]], "relaxed_in": "r²SCAN+rVV10", "before_relaxation": {"source": "a calculated one from the Alexandria database", "space_group": "P1", "cell": {"a": 4.207, "b": 7.235, "c": 8.873, "alpha": 66.94, "beta": 83.68, "gamma": 77.91}, "sites": [["Te", "1a", 0, 0, 0], ["Te", "1a", 0.3561, 0.3316, 0.9128], ["Br", "1a", 0.2386, 0.1993, 0.6621], ["Br", "1a", 0.3212, 0.3653, 0.1915], ["Br", "1a", 0.8283, 0.6512, 0.7921], ["Br", "1a", 0.9236, 0.8738, 0.3106]]}}, "values": {"formation_energy_eV_per_atom": -0.306, "energy_above_hull_meV_per_atom": 33, "cohesive_energy_eV_per_atom": 2.13, "band_gap_eV": 1.52, "gap_is_direct": false, "least_direct_gap_eV": 1.53, "density_g_per_cm3": 4.81, "volume_Å3_per_atom": 33.05, "magnetic_order": "none", "formation_energy_with_spin_orbit_eV_per_atom": -0.3, "band_gap_with_spin_orbit_eV": 1.19, "least_direct_gap_with_spin_orbit_eV": 1.21, "dimensions_of_bonding": 1, "is_polar": true, "nearest_neighbours_Å": {"Te–Br": 2.53}, "neighbours": {"Te1": "2 Br at 2.53 and 2.90 Å and 2 Te at 2.85 and 3.13 Å", "Te2": "4 Br at 2.54 to 3.24 Å and 2 Te at 2.85 and 3.13 Å", "Br1": "2 Te at 2.89 and 2.90 Å (59° apart)", "Br2": "1 Te at 2.54 Å", "Br3": "2 Te at 2.74 and 3.24 Å (87° apart)", "Br4": "1 Te at 2.53 Å"}, "lowest_mixture_of_other_formulas": [{"formula": "TeBr4", "space_group": "I4_1/amd", "share_of_atoms": 0.714, "formation_energy_eV_per_atom": -0.402, "structure_is_by_analogy": true}, {"formula": "Te2Br", "space_group": "Pnma", "share_of_atoms": 0.286, "formation_energy_eV_per_atom": -0.183, "structure_is_from": "the Materials Project"}], "energy_above_that_mixture_meV_per_atom": 33}, "measured": ["Measured on TeBr2 (phase not stated): density 5.24 g/cm³."], "notes_on_the_results": {"notes": ["DFT reaches this structure both by itself and after a learned potential has taken the relaxation's first steps. No distortion of lower symmetry was looked for, except any that an order of spins or orbitals brings, so the crystal may be unstable against one.", "The crystal's relaxation moved far from the starting structure.", "Through its 2 Br, Te1 shares a corner with 1 Te (Te–Br–Te 59°). Through its 4 Br, Te2 shares corners with 3 Te (Te–Br–Te 59 to 87°).", "The strongest bonds, judged by their lengths, form chains, and the shortest contact between those is Te–Br at 3.55 Å.", "The formation energy is relative to trigonal Te and solid Br₂.", "No moments survive from a start with parallel spins.", "The band gap is indirect, from a point near k = (0.02, 0.3, 0.45) to a point near k = (0.21, 0.14, 0.48). The least direct gap lies at a point near k = (0.01, 0.34, 0.48). Here k is in the reciprocal axes of the conventional cell."]}, "run_times": {"relaxation_and_ground_state": ["The learned potential PET-MAD, first guess at the structure, which DFT may not use (6 atoms): 13 s on 4 vCPUs (AMD EPYC).", "r²SCAN+rVV10 single point, 3 runs (6 atoms): from 8 s (36 k-points) to 24 s (60 k-points, spin-polarised) on 4 vCPUs (Intel Xeon), summing to 51 s.", "r²SCAN+rVV10 relaxation, 2 runs (6 atoms): 23 s (60 k-points, 11 steps) and 38 s (240 k-points, 8 steps) on 16 vCPUs (Intel Xeon).", "r²SCAN+rVV10 relaxation, 2 runs (6 atoms): 25 s (36 k-points, 9 steps) and 34 s (30 k-points, 13 steps) on 4 vCPUs (Intel Xeon).", "r²SCAN+rVV10 single point with band energies (6 atoms, 60 k-points, bands at 185 k-points): 11 s on 16 vCPUs (Intel Xeon).", "r²SCAN+rVV10 single point with band energies, 2 runs (6 atoms, 60 k-points): 15 s (bands at 32 k-points) and 16 s (bands at 30 k-points) on 4 vCPUs (Intel Xeon).", "r²SCAN+rVV10+SOC single point with band energies, 2 runs (6 atoms, 36 k-points): 9 s (with a search for the band edges over many further k-points) and 12 s (bands at 15 k-points) on 16 vCPUs (Intel Xeon).", "Together these used 35 vCPU-minutes."]}}